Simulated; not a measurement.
{"formula": "Mg2InNbN4", "space_group": "Pmn2_1", "property": "large polarons", "method": {"name": "r²SCAN, by Fröhlich's model and Feynman's solution of it, from the band masses, the Born charges and the vibrations at Γ", "program": "dft", "known_error": "In our tests on six simple semiconductors and halides, the electrons' coupling lay within 20% of the value that follows from measurements in five (listed by Devreese, arXiv:cond-mat/0004497) and was half of it in CuCl (whose measured phonon we took from memory), and holes, edges of d or f bands and compounds of Pb, Bi or Po weren't tested."}, "notes": ["Spin–orbit coupling is left out. Where an edge is made of the levels of In, other than s levels, it can change that carrier's mass severalfold, and the other values change with the mass.", "Masses are in electron masses, at the polar phonons' energy from each band edge, and α is the Fröhlich coupling. The model leaves out short-range forces, which can trap a carrier whatever its α.", "Here k is in the reciprocal vectors of the cell that is given.", "The remaining notes are on the crystal's structure and ground state.", "The gap in r²SCAN is typically 20 to 30% too narrow, by our tests."], "values": {"electron_frohlich_coupling": 1.44, "electron_polaron_binding_meV": 117, "electron_polaron_mass_m_e": 1.8, "hole_frohlich_coupling": null, "hole_polaron_binding_meV": null, "hole_polaron_mass_m_e": null, "mean_longitudinal_polar_phonon_meV": 80}, "structure": {"cell": {"a": 6.859, "b": 5.931, "c": 5.389}, "sites": [["Mg", "4b", 0.2488, 0.1661, 0], ["In", "2a", 0, 0.3347, 0.4992], ["Nb", "2a", 0, 0.6707, 0.9949], ["N", "2a", 0, 0.3538, 0.0951], ["N", "2a", 0, 0.6785, 0.6355], ["N", "4b", 0.2335, 0.8289, 0.1095]], "relaxed_in": "r²SCAN", "starting_structure": "a calculated one from the Alexandria database"}, "ground_state": {"method": "r²SCAN", "program": "dft", "energy_above_hull_meV_per_atom": 34, "magnetic_order": "none"}, "notes_on_the_results": {"notes": ["ε∞ is 5.45 and ε₀ is 10.7, and 1/ε∞ − 1/ε₀, as a mean over directions, is 0.0898. The longitudinal polar modes that screen most lie between 43 and 98 meV.", "Electrons, at Γ: the conductivity mass is 1.4, and α uses ⟨√m⟩² = 1.4. Summed over the polar modes, α is 1.44, and with a mean phonon of 80 meV the length √(ħ/2mω) is 5.7 Å. That is only a few atomic spacings, so the model's values are rough. The polaron is bound by 117 meV, and its mass is 1.8.", "Holes, at the zone-boundary point k = (0, 0.5, 0): the conductivity mass is 2.3, and α uses ⟨√m⟩² = 2.5. Summed over the polar modes, α is 1.90, and with a mean phonon of 80 meV the length √(ħ/2mω) is 4.4 Å. The polaron is bound by 156 meV, and its mass is 3.4. With the band's anisotropy, the coupling is taken to add to the polaron's mass as α = 2.10 would in a round band. By direction and band, the masses run from about 1.4 to 5.4 or more, so one mass stands for them only roughly. So heavy a carrier, with so short a length, may really be a small polaron, which this model doesn't describe. None of these numbers for the holes counts as a value, since in r²SCAN another valley at a point near k = (0, 0, 0.33), or a flat stretch of the band, lies within 0.05 eV of their edge, and the model leaves that out."]}, "run_times": {"this_property": ["r²SCAN DFPT Γ-point phonons, permittivity and Born charges with their ground state (16 atoms, 48 k-points, further k-points of its own for the field's response): 42 s on 16 vCPUs (Intel Xeon).", "r²SCAN single point with band energies, 5 runs (16 atoms, 48 k-points): from 5 s (bands at 10 k-points) to 11 s (bands at 56 k-points) on 4 vCPUs (AMD EPYC), summing to 41 s.", "Together these used 14 vCPU-minutes."]}}